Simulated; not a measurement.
{"formula": "ScSnF7", "space_group": "P2_1", "property": "large polarons", "method": {"name": "r²SCAN, by Fröhlich's model and Feynman's solution of it, from the band masses, the Born charges and the vibrations at Γ", "program": "dft", "known_error": "In our tests on six simple semiconductors and halides, the electrons' coupling lay within 20% of the value that follows from measurements in five (listed by Devreese, arXiv:cond-mat/0004497) and was half of it in CuCl (whose measured phonon we took from memory), and holes, edges of d or f bands and compounds of Pb, Bi or Po weren't tested."}, "notes": ["Spin–orbit coupling is left out. Where an edge is made of the levels of Sn, other than s levels, it can change that carrier's mass severalfold, and the other values change with the mass.", "Masses are in electron masses, at the polar phonons' energy from each band edge, and α is the Fröhlich coupling. The model leaves out short-range forces, which can trap a carrier whatever its α.", "The remaining notes are on the crystal's structure and ground state.", "The gap of a halide in r²SCAN is typically 25 to 35% too narrow, by our tests."], "caution": "Some of these results are doubtful; see the notes after them.", "structure": {"cell": {"a": 5.666, "b": 5.449, "c": 7.939, "beta": 104.25}, "sites": [["Sc", "2a", 0.1457, 0, 0.1868], ["Sn", "2a", 0.3229, -0.0012, 0.7289], ["F", "2a", 0.0205, 0.2567, 1.0009], ["F", "2a", 0.0421, 0.7745, 0.7009], ["F", "2a", 0.1199, 0.2972, 0.7126], ["F", "2a", 0.2743, 0.9902, 0.4772], ["F", "2a", 0.3831, 0.9777, 0.9811], ["F", "2a", 0.3828, 0.7041, 0.2529], ["F", "2a", 0.4529, 0.2168, 0.2626]], "relaxed_in": "r²SCAN", "starting_structure": "a guess, made by putting other elements into another crystal's structure, and relaxing or resizing it with learned potentials"}, "values": {"electron_frohlich_coupling": 5.01, "electron_polaron_binding_meV": 304, "electron_polaron_mass_m_e": 4.3, "hole_frohlich_coupling": 17.2, "hole_polaron_binding_meV": null, "hole_polaron_mass_m_e": null, "mean_longitudinal_polar_phonon_meV": 56}, "ground_state": {"method": "r²SCAN", "program": "dft", "energy_above_hull_meV_per_atom": 5, "magnetic_order": "none"}, "notes_on_the_results": {"notes": ["ε∞ is 2.34 and ε₀ is 8.22, and 1/ε∞ − 1/ε₀, as a mean over directions, is 0.305. The longitudinal polar modes that screen most lie between 36 and 82 meV.", "Electrons, at Γ: the conductivity mass is 1.0, and α uses ⟨√m⟩² = 1.1. Summed over the polar modes, α is 5.01, and with a mean phonon of 56 meV the length √(ħ/2mω) is 8.0 Å. The polaron is bound by 304 meV, and its mass is 4.3.", "Holes, at Γ: the conductivity mass is 9.2, and α uses ⟨√m⟩² = 12. Summed over the polar modes, α is 17.23, and with a mean phonon of 56 meV the length √(ħ/2mω) is 2.3 Å. The polaron is bound by 1920 meV, and its mass is 55000. With the band's anisotropy, the coupling is taken to add to the polaron's mass as α = 23.89 would in a round band. By direction and band, the masses run from about 3.6 to 53 or more, so one mass stands for them only roughly. The polaron's binding and mass count as no value, since so strongly coupled a carrier may well trap itself and hop, which a large polaron's model doesn't describe.", "The remaining notes are on the crystal's structure and ground state.", "The crystal lies 5 meV per atom above another structure of this formula, one built by analogy with a form of SmSnF₇, in space group P2_1/c."]}, "run_times": {"this_property": ["r²SCAN DFPT Γ-point phonons, permittivity and Born charges with their ground state (18 atoms, 36 k-points, further k-points of its own for the field's response): 49 s on 16 vCPUs (Intel Xeon).", "r²SCAN single point with band energies (18 atoms, 36 k-points, bands at 105 k-points): 30 s on 16 vCPUs (Intel Xeon).", "r²SCAN single point with band energies, 2 runs (18 atoms, 36 k-points): 11 s (bands at 11 k-points) and 12 s (bands at 21 k-points) on 4 vCPUs (Intel Xeon).", "Together these used 23 vCPU-minutes."]}}